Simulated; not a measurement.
{"formula": "Li5TcO6", "space_group": "C2/m", "property": "refractive index and optical absorption", "method": {"name": "r²SCAN by independent particles, moved to HSE06's gap, without excitons, local fields, phonons or spin–orbit coupling", "program": "dft", "known_error": "In our tests on 54 crystals with direct gaps over 1.2 eV, it missed the refractive index measured below the gap by 3% on average, while Abbe numbers were about a quarter too high, and absorption near the edge was often only half the measured."}, "notes": ["The onsets share the error of HSE06's gap. In our tests on 25 oxides of early transition metals to which it gave 2 to 4 eV, HSE06 missed the measured gap, mostly an edge of absorption, by 0.4 eV on average, and was usually too wide.", "Coordinates of k are in the reciprocal axes of the conventional cell.", "The remaining notes are on the crystal's structure and ground state.", "The gap in r²SCAN is typically 20 to 30% too narrow, by our tests."], "structure": {"cell": {"a": 5.005, "b": 8.648, "c": 4.977, "beta": 109.93}, "sites": [["Li", "2a", 0, 0, 0], ["Li", "4g", 0, 0.3244, 0], ["Li", "4h", 0, 0.1669, 0.5], ["Tc", "2d", 0, 0.5, 0.5], ["O", "4i", 0.2713, 0, 0.728], ["O", "8j", 0.2312, 0.3463, 0.7341]], "relaxed_in": "r²SCAN", "starting_structure": "a calculated one from the Open Quantum Materials Database"}, "values": {"refractive_index_at_long_wavelengths": 2.47, "electronic_permittivity": 6.12, "refractive_index_at_589_nm": 2.78, "refractive_index_at_589_nm_by_polarisation": {"at 48° from c": 2.72, "along b": 2.78, "at 28° from a": 2.85}, "birefringence_at_long_wavelengths": 0.076, "birefringence_at_589_nm": 0.126, "abbe_number": null, "onset_of_direct_absorption_at_1_per_μm_eV": 2.79, "onset_above_band_gap_eV": 0.21, "onset_of_direct_absorption_at_10_per_μm_eV": 2.89, "direct_absorption_at_589_nm_per_μm": 0, "efficiency_of_an_ideal_solar_cell_0.5_μm_thick_by_direct_absorption_percent": 7.0}, "ground_state": {"method": "r²SCAN", "program": "dft", "energy_above_hull_meV_per_atom": 0, "magnetic_order": "none"}, "notes_on_the_results": {"notes": ["Every transition is moved up by 0.90 eV, which makes the least direct gap 2.70 eV, as in HSE06. The band gap in HSE06 is 2.58 eV, and without phonons nothing is absorbed between the two.", "The transition across r²SCAN's least direct gap, at the zone-boundary point k = (0.5, 0.5, −0.5), is forbidden or nearly so: its Kane energy 2|p|²/m is under 0.01 eV. No transition at that point up to 3.0 eV higher has a mean Kane energy of 1 eV.", "The polarisations' onsets lie close together: their spread, from where one reaches 1 per μm to where all do, is 0.07 eV.", "Up to 10 eV, the mean ε₂, smoothed by 0.1 eV, has peaks of 11 at 3.3 eV, 11 at 4.1 eV and 7.5 at 8.5 eV.", "The mean index rises by 0.3849 from 656 to 486 nm, for an Abbe number of 4.6, which doesn't count, since the crystal absorbs at or near those wavelengths.", "Sunlight (AM1.5G) offers 5.3 mA/cm² above the band gap of 2.58 eV, of which a film 500 nm thick on a mirror, with no reflection at its front, absorbs 3.4 by direct transitions. With only the radiative loss of a perfect absorber with that gap, a film's efficiency would be 7.0%."]}, "run_times": {"this_property": ["HSE06 single point with band energies (12 atoms, 100 k-points, bands at 7 k-points): 10 s on 16 vCPUs (AMD EPYC).", "r²SCAN single point with independent-particle optics (12 atoms, 180 k-points, 66 bands, k·p interpolation between the k-points): 35 s on 4 vCPUs (AMD EPYC).", "r²SCAN single point with independent-particle optics (12 atoms, 180 k-points, 1 k-point for the optics, 21 empty bands): 9 s on 4 vCPUs (AMD EPYC).", "Together these used 5.6 vCPU-minutes."]}}